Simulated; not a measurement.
{"material": "amorphous Zr₆₃Ti₂₄Al₁₃", "nominal_atomic_percent": {"Al": 13.0, "Ti": 24.0, "Zr": 63.0}, "how_its_cells_were_made": "The learned potential PET-MAD-S 1.6 cooled 6 melts of about 100 atoms (starting temperature 2100 to 2400 K) at 24 to 230 K/ps, with its pressure corrected to DFT's, to 45% of their starting temperature, and then to 300 K in a few ps. VASP, in r²SCAN at one k-point, without spin, then relaxed each glass's atoms and volume at 0 K. So fast a quench leaves more disorder than a real glass has, and the composition may really crystallise or unmix.", "cell": "Number 3 of 6. One cell's values scatter about the glass's.", "atoms_in_the_cell": {"Al": 14, "Ti": 24, "Zr": 64}, "structure": {"method": "A learned potential's quench, relaxed in r²SCAN by VASP.", "cubic_cell_side_angstrom": 12.865, "positions_angstrom": {"Al": [[0.59, 11.68, 0.07], [8.88, 4.53, 0.5], [0.09, 8.32, 1.49], [12.15, 0.34, 8.68], [7.19, 2.06, 8.02], [7.93, 6.28, 11.54], [9.68, 2.45, 2.73], [5.6, 1.22, 0.97], [0.83, 3.51, 3.9], [3.87, 12.79, 9.9], [4.76, 5.26, 1.64], [4.62, 11.52, 6.01], [8.67, 0.65, 10.2], [8.51, 10.8, 10.3]], "Ti": [[10.97, 10.09, 0.77], [8.49, 3.54, 10.38], [3.4, 2.44, 12.62], [5.26, 8.19, 2.5], [0.71, 2.58, 8.84], [7.46, 7.87, 4.32], [8.57, 9.22, 2.17], [11.6, 4.4, 8.13], [10.11, 0.93, 5.05], [8.9, 11.64, 0.23], [2.49, 8.18, 10.71], [1.11, 0.73, 10.79], [8.01, 2.44, 5.04], [4.59, 10.09, 11.23], [1.04, 3.47, 11.55], [3.34, 5.13, 11.63], [12.6, 1.93, 6.34], [3.32, 12.49, 12.43], [5.24, 3.32, 5.33], [1.97, 10.91, 10.6], [10.89, 8.51, 3.31], [7.25, 6.56, 1.55], [3.57, 10.23, 3.45], [2.35, 0.56, 4.88]], "Zr": [[9.64, 11.99, 7.86], [9.22, 9.93, 5.35], [9.19, 6.05, 8.83], [6.55, 10.53, 3.91], [6.1, 4.1, 12.36], [2.7, 7.12, 1.6], [11.12, 0.44, 0.96], [11.66, 3.79, 1.12], [1.66, 8.12, 4.18], [1.54, 5.43, 9.28], [10.95, 5.18, 11.03], [6.85, 8.54, 9.84], [7.38, 12.74, 5.95], [2.39, 3.07, 6.32], [2.61, 9.7, 0.51], [7.85, 0.21, 2.62], [0.5, 6.25, 12.34], [12.44, 6.08, 3.18], [12.8, 10.38, 8.59], [2.96, 12.57, 2.23], [3.65, 2.7, 2.9], [11.21, 11.7, 10.97], [10.24, 11.4, 3.17], [12.53, 0.95, 3.58], [6.45, 12.2, 11.79], [1.05, 1.61, 0.98], [12.17, 8.95, 5.95], [5.94, 1.85, 10.67], [1.88, 10.6, 5.67], [6.9, 3.37, 2.53], [4.02, 5.36, 7.02], [7.01, 10.0, 7.13], [7.33, 9.11, 12.66], [0.56, 5.58, 6.21], [12.01, 11.9, 5.89], [11.25, 2.07, 10.97], [8.5, 1.78, 12.85], [0.39, 10.81, 2.93], [9.89, 9.11, 8.3], [4.47, 8.36, 5.63], [1.88, 8.12, 7.69], [4.64, 1.3, 7.26], [6.39, 12.1, 8.81], [5.01, 7.34, 12.34], [6.19, 4.69, 9.23], [10.37, 7.02, 0.79], [3.36, 2.93, 9.66], [3.93, 10.07, 8.45], [8.04, 4.51, 6.52], [10.95, 3.77, 5.07], [1.94, 12.8, 7.77], [12.79, 8.99, 11.41], [9.31, 5.62, 3.3], [5.3, 0.63, 3.93], [3.07, 5.42, 4.22], [9.94, 8.52, 11.17], [1.93, 4.46, 1.34], [6.06, 5.76, 4.23], [6.92, 7.07, 7.12], [9.97, 2.17, 7.77], [10.35, 6.67, 5.97], [5.48, 11.01, 1.27], [4.38, 7.04, 9.17], [12.07, 7.16, 8.74]]}}, "density": {"method": "The volume that VASP's r²SCAN gave after the learned potential's quench.", "known_error": "Against 31 measured amorphous metals it was 3% high on average, and its root-mean-square error in a change was 9%.", "g_per_cm3": 5.74}, "resistivity": {"method": "Calculated by the Kubo–Greenwood formula, in r²SCAN without spin, by our plane-wave PAW DFT code, at 500 eV on a shifted 3×3×3 mesh. The formula's delta function is broadened to a half-width of 0.1 eV at 1/e of its height. The conductivity is averaged over the axes. The structure is VASP's relaxed one, with no thermal motion, so the temperature enters only by the Fermi function. Spin–orbit coupling, localisation beyond the cell, and a real sample's impurities, voids and surfaces are left out.", "known_error": "It narrowly missed our bar on 93 measured amorphous metals with under 40% of Mn, Fe and Co. It was about 10% low on average, and the root-mean-square error of the logarithm was 26% (32% among films), against 53% for one constant. By a split made afterwards, the 71 that are based on transition metals give 21% against 28%, with 83% of clearly different pairs in the right order, where our bar is 85%. All ten that measure over 300 µΩ cm came out at 0.4 to 0.7 of that. Only one of the 93 held nitrogen, and none was a boride or phosphide of an early transition metal.", "at_300_k_microohm_cm": 168.0, "at_other_broadenings_microohm_cm": {"0.05 eV": 170.0, "0.2 eV": 165.0, "0.4 eV": 158.0}, "notes_on_the_results": {"cautions": ["Among the checked alloys that were calculated at 100 to 200 µΩ cm, one constant did as well as this method (22%), so a small difference from another such alloy may not be real."]}}, "density_of_states": {"method": "Our sums over the same levels, in r²SCAN without spin, by our plane-wave PAW DFT code, each broadened by exp(−x²/s²) with s = 0.15 eV, and counting both spins.", "known_error": "It wasn't checked against measurements. A measured Sommerfeld coefficient is larger than the bare one, by the electrons' coupling to vibrations and spins.", "at_the_fermi_level_per_ev_and_atom": 1.1}, "run_times": ["r²SCAN ground state and Kubo–Greenwood sums in our DFT code (102 atoms): 254 s on 16 vCPUs (AMD EPYC)."]}